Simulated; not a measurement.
{"formula": "Fe2V2O7", "space_group": "C2/m", "property": "a calculation that gave no result", "of": {"calculation": "magnetocrystalline anisotropy", "settings": {"functional": "r2SCAN", "self-consistent": false}}, "method": {"name": "magnetocrystalline anisotropy, for the crystal as relaxed in r²SCAN+U (U = 2.5 eV on Fe and 1 eV on V)", "program": "dft"}, "notes": ["The remaining notes are on the crystal's structure and ground state.", "In our tests on oxides, the gap in r²SCAN with a U missed measured ones by 0.5 eV on average, and was about as often too wide as too narrow.", "r²SCAN+U can choose the wrong magnetic order, or give one to a crystal that really has none."], "structure": {"cell": {"a": 6.413, "b": 8.747, "c": 4.919, "beta": 101.21}, "sites": [["Fe", "4g", 0, 0.3106, 0], ["V", "4i", 0.2467, 0, 0.398], ["O", "2c", 0, 0, 0.5], ["O", "4i", 0.4161, 0, 0.7201], ["O", "8j", 0.2367, 0.1638, 0.2061]], "relaxed_in": "r²SCAN+U (U = 2.5 eV on Fe and 1 eV on V)", "starting_structure": "a calculated one from the Open Quantum Materials Database"}, "ground_state": {"method": "r²SCAN+U", "program": "dft", "energy_above_hull_meV_per_atom": 33, "magnetic_order": "antiferromagnetic"}, "notes_on_the_results": {"notes": ["The anisotropy is not settled, since the spins' response to spin–orbit coupling comes out unstable. An unstable response may be the method's fault, or the calculated collinear order may be no minimum.", "The remaining notes are on the crystal's structure and ground state.", "The crystal's relaxation began in space group P1 with 11 atoms in the primitive cell, and ended within 0.03 Å of the higher symmetry of space group C2/m."]}, "run_times": {"this_calculation": ["r²SCAN single point with force-theorem magnetic anisotropy, stopped by an error, 3 runs (22 atoms, 75 k-points, spin-polarised): 86 s to 2.6 min each on 16 vCPUs (AMD EPYC), summing to 6.0 min."]}}